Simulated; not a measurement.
{"formula": "CdSiAsP", "space_group": "I2_12_12_1", "property": "doping limits", "method": {"name": "r²SCAN supercells of the charged native defects, at one k-point, corrected for their size, and set against HSE06's band edges", "program": "VASP 6.6.1, with our DFT code for the band edges and the permittivity, and pydefect 0.10.1 for the correction", "known_error": "Where two crystals' limits differed by 0.75 eV or more, the one with the lower value had reached the higher measured carrier density in 26 of 26 p-type pairs, mostly against three oxides, and 36 of 47 n-type ones, and in wide gaps the limits can be too hopeful by 0.7 eV or more."}, "notes": ["The limits are from vacancies of Cd, Si, As and P; interstitial Cd, Si, As and P; the antisites P on Cd, P on Si, As on Cd, As on Si, Cd on P, Cd on As, Si on Cd, Cd on Si, Si on P and Si on As. Net charges are in brackets, with any spin. With its electrons paired, each is taken at its usual charges, or, if it has none, at growing charges of both signs, up to one that is too great for it, and beyond 4 only as far as its ions' full charges lead. Unpaired electrons are tried where one of those states has a level for them. A listed state needn't be the defect's stable one anywhere in the gap, and at a high charge may include carriers that the host traps beside it. The supercell has 48 atoms, and its images lie 10.7 Å apart. There, at one mean-value k-point, away from Γ, VASP relaxed 121 defect structures with PBEsol, and then, with r²SCAN, each defect's best at each charge that it held. A relaxation stops, often at its first step in the second functional, once it is predicted to gain under 4 meV more in the first or 8 meV in the second, and that gain is counted. One that runs out of steps may have up to 50 meV left. The size correction (after Kumagai and Oba) uses a static permittivity of 12.6 to 13.2 by axis.", "A limit is the Fermi level at which the first of these native defects costs nothing, and says nothing of whether a dopant dissolves or is shallow.", "The remaining notes are on the crystal's structure and ground state.", "The gap in r²SCAN is typically 20 to 30% too narrow, by our tests."], "structure": {"cell": {"a": 5.766, "b": 5.846, "c": 10.705}, "sites": [["Cd", "4c", 0, 0.25, 0.1173], ["Si", "4c", 0, 0.25, 0.6208], ["As", "4a", 0.2884, 0, 0.25], ["P", "4b", 0.25, 0.5485, 0]], "relaxed_in": "r²SCAN", "starting_structure": "a calculated one, made by putting other elements into a structure from the Materials Project or the Crystallography Open Database and relaxing it with the learned potential PET-OMat"}, "values": {"host_band_gap_eV": 1.85, "p_type_limit_above_valence_band_eV": -0.16, "n_type_limit_below_conduction_band_eV": 0.13, "growth_for_these_limits": "the best for each doping"}, "ground_state": {"method": "r²SCAN", "program": "our DFT code", "energy_above_hull_meV_per_atom": 6, "magnetic_order": "none"}, "notes_on_the_results": {"notes": ["Aligned by the mean electrostatic potential, HSE06's valence-band top lies 0.25 eV below r²SCAN's, and its conduction-band bottom 0.11 eV above r²SCAN's, whose gap is 1.49 eV with the supercell's settings. The chemical potentials are bounded by the crystal's competing phases, calculated in our DFT code with r²SCAN at 0 K. Any lower form of its own formula is ignored. These energies put the crystal 6 meV per atom above its competing phases of other formulas, which is within the functional's error, so it is taken as level with them, which narrows the chemical potentials' range or fixes them.", "p-type limit: −0.16 eV, counted from the valence-band top into the gap, and so inside the band. Only with the Fermi level there would Si on Cd (2+) cost nothing. By HSE06's edges that is too near the edge to tell whether p-type doping is hindered. This is with chemical potentials, counted from the elements at 0 K, of −0.23 eV for Cd, −0.37 eV for Si, −0.11 eV for As and −0.28 eV for P, in equilibrium with solid CdSiAs₂ from the Materials Project, solid CdSiP₂ from the Materials Project, solid Cd₃As₂ from the Materials Project and solid CdAs₂ from the Materials Project.", "In that growth, with the Fermi level at the valence-band top, the formation energies, in the order in which the donors would pin it, are 0.33 eV for Si on Cd (2+), 0.24 eV for P on Si (+), 0.33 eV for As on Si (+), 0.92 eV for interstitial Cd (2+), 2.20 eV for interstitial Si (4+), 1.74 eV for the P vacancy (3+), 1.77 eV for P on Cd (3+), 1.84 eV for As on Cd (3+), 1.86 eV for the As vacancy (3+), 1.89 eV for Cd on P (3+), 1.31 eV for As on Cd (2+, spin 1/2), 1.98 eV for Cd on As (3+), 2.12 eV for interstitial As (3+), 2.23 eV for interstitial Si (3+, spin 1/2), 1.52 eV for Cd on P (2+, spin 1/2), 1.59 eV for P on Cd (2+, spin 1/2), 1.64 eV for Cd on As (2+, spin 1/2), 2.50 eV for interstitial P (3+), 1.91 eV for the P vacancy (2+, spin 1/2), 1.94 eV for the As vacancy (2+, spin 1/2), 2.03 eV for interstitial As (2+, spin 1/2), 2.21 eV for interstitial P (2+, spin 1/2), 1.17 eV for As on Cd (+), 1.21 eV for Si on Cd (+, spin 1/2), 1.39 eV for Cd on P (+), 1.54 eV for Cd on As (+), 1.76 eV for P on Cd (+), 1.99 eV for the As vacancy (+), 2.05 eV for the P vacancy (+), 2.13 eV for interstitial Cd (+, spin 1/2), 2.29 eV for interstitial P (+) and 2.36 eV for interstitial As (+). Where a defect costs more at a greater charge, by these energies it never takes that charge with the Fermi level in the gap. Si on Cd (2+) has 2 P at 2.39 Å and 2 As at 2.44 Å, where Cd had 2 P at 2.59 Å and 2 As at 2.63 Å.", "n-type limit: 0.13 eV, counted from the conduction-band bottom into the gap. With the Fermi level there, the Cd vacancy (2−) and Cd on Si (2−) cost nothing. By HSE06's edges that is too near the edge to tell whether n-type doping is hindered. This is with chemical potentials, counted from the elements at 0 K, of −0.25 eV for Cd, 0.00 eV for Si, −0.28 eV for As and −0.46 eV for P, in equilibrium with elemental Si, solid CdSiAs₂ from the Materials Project and solid CdSiP₂ from the Materials Project.", "In that growth, with the Fermi level at the conduction-band bottom, the formation energies, in the order in which the acceptors would pin it, are −0.27 eV for the Cd vacancy (2−), −0.27 eV for Cd on Si (2−), 0.05 eV for Si on As (−), 0.08 eV for Si on P (−), 0.87 eV for the Si vacancy (4−), 1.06 eV for the Si vacancy (3−, spin 1/2), 2.23 eV for the P vacancy (4−, spin 1/2), 1.74 eV for the As vacancy (3−), 1.75 eV for the P vacancy (3−, spin 1), 2.71 eV for the As vacancy (4−, spin 1/2), 1.42 eV for the As vacancy (2−, spin 1/2), 1.48 eV for the P vacancy (2−, spin 1/2), 2.67 eV for Cd on P (3−), 2.80 eV for Cd on As (3−), 2.09 eV for Cd on P (2−, spin 1/2), 1.08 eV for Cd on Si (−, spin 1/2), 2.24 eV for Cd on As (2−, spin 1/2), 1.36 eV for the As vacancy (−), 4.13 eV for interstitial P (3−), 4.22 eV for interstitial As (3−), 1.41 eV for the P vacancy (−), 1.81 eV for Cd on P (−), 3.78 eV for interstitial P (2−, spin 1/2), 3.84 eV for interstitial As (2−, spin 1/2), 1.97 eV for Cd on As (−), 2.54 eV for interstitial P (−) and 2.68 eV for interstitial As (−). Where a defect costs more at a greater charge, by these energies it never takes that charge with the Fermi level in the gap. Around the Cd vacancy (2−), its 2 nearest P (at first 2.59 Å away) move about 0.15 Å inwards, and its 2 nearest As (at first 2.63 Å away) move about 0.3 Å inwards.", "Cd on P (5+), Cd on P (4+), Cd on As (5+) and Cd on As (4+) are left out, since each doesn't hold that charge here, and takes electrons from the valence band or from distant atoms. Whether a defect holds a charge was tested only in PBEsol or r²SCAN, so a state that is left out might be held with the Fermi level between r²SCAN's band edge and HSE06's. The p-type limit lies beyond r²SCAN's own band edge, so such a state could pin the Fermi level sooner. A hole or an electron in a wide orbital that is made of a band's own states is taken to move with that band's edge from r²SCAN to HSE06. The formation energies above include that change, which is 0.50 eV for As on Cd (3+), 0.25 eV for As on Cd (2+, spin 1/2), 0.50 eV for Cd on P (3+), 0.25 eV for Cd on P (2+, spin 1/2), 0.50 eV for Cd on As (3+), 0.25 eV for Cd on As (2+, spin 1/2), 0.21 eV for the As vacancy (4−, spin 1/2), 0.21 eV for Cd on P (3−), 0.11 eV for Cd on P (2−, spin 1/2), 0.21 eV for Cd on As (3−), 0.11 eV for Cd on As (2−, spin 1/2) and 0.25 eV for Cd on Si (−, spin 1/2)."]}, "run_times": {"this_property": ["Our DFT code, r²SCAN single point (8 atoms, 72 k-points): 8 s on 4 vCPUs (AMD EPYC).", "Our DFT code, HSE06 single point with band energies (8 atoms, 75 k-points, bands at 5 k-points): 75 s on 16 vCPUs (AMD EPYC).", "Our DFT code, r²SCAN single point with band energies (8 atoms, 5×5×5 k-mesh, bands at 4 k-points): 13 s on 4 vCPUs (AMD EPYC).", "Our DFT code, r²SCAN DFPT Γ-point phonons, permittivity and Born charges with their ground state (8 atoms, 128 k-points, further k-points of its own for the field's response): 43 s on 16 vCPUs (AMD EPYC).", "pydefect, finite-size charge corrections, 183 runs: 1 to 4 s each on 4 vCPUs, summing to 7.5 min.", "Its runs, timed or not, include those on the perfect crystal, and any on an element, but not those behind its hull of competing phases."]}}